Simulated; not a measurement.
{"formula": "YCuMnTe3", "space_group": "Cmcm", "property": "refractive index and optical absorption", "method": {"name": "r²SCAN+rVV10 by independent particles, moved to HSE06's gap, without excitons, local fields, phonons or spin–orbit coupling", "program": "dft", "known_error": "In our test on PbTe, whose gap spin–orbit coupling nearly closes, this method falsely made it a solar cell of 28% efficiency."}, "notes": ["In a magnet one shift for all transitions is crude, and those within an ion's own shell, which colour many such crystals, are missing. Local fields would lower the index and the absorption most for light polarised perpendicular to its layers. In our tests on four layered semiconductors, that index less the one within the layers was 0.2 to 0.6 too high, so a large birefringence may be half the real one, and a small one many times too small or of the wrong sign. If p, d or f levels of Te form a band edge, spin–orbit coupling mixes them, which can brighten a weak or forbidden transition, though not one that parity forbids, and can shrink the spread between polarisations.", "Spin–orbit coupling, which is left out, may change the gap and this spectrum.", "HSE06 can hold up moments and open a false gap in a compound that is really a metal, as many with one d electron or a mixed valence are.", "The onsets share the error of HSE06's gap. In our tests on 44 magnetic insulators of 3d metals, HSE06 missed the measured gap, mostly an edge of absorption, by 0.7 eV on average, and was usually too wide.", "Coordinates of k are in the reciprocal axes of the conventional cell.", "The remaining notes are on the crystal's structure and ground state.", "The ground state's two gaps alone don't show whether spin–orbit coupling has inverted the bands.", "Without a U, the gap in r²SCAN+rVV10 of a compound with moments on an open d shell can be several times too narrow.", "With spin–orbit coupling a gap in r²SCAN+rVV10 is usually too narrow, unless the bands are inverted, so it needn't be nearer the real one than the gap without.", "r²SCAN+rVV10 can choose the wrong magnetic order, or give one to a crystal that really has none."], "caution": "Some of these results are doubtful; see the notes after them.", "structure": {"cell": {"a": 4.131, "b": 14.502, "c": 11.302}, "sites": [["Y", "4a", 0, 0, 0], ["Cu", "4c", 0, 0.479, 0.25], ["Mn", "4c", 0, 0.8669, 0.25], ["Te", "4c", 0, 0.0857, 0.25], ["Te", "8f", 0, 0.3527, 0.0742]], "relaxed_in": "r²SCAN+rVV10", "starting_structure": "a calculated one from the Open Quantum Materials Database"}, "values": {"refractive_index_at_long_wavelengths": 3.16, "electronic_permittivity": 9.99, "refractive_index_at_589_nm": 3.69, "refractive_index_at_589_nm_by_polarisation": {"along a": 3.32, "along b": 3.59, "along c": 4.13}, "birefringence_at_long_wavelengths": 0.465, "birefringence_at_589_nm": 0.808, "abbe_number": null, "onset_of_direct_absorption_at_1_per_μm_eV": 0.84, "onset_above_band_gap_eV": 0.05, "onset_of_direct_absorption_at_10_per_μm_eV": 2.09, "direct_absorption_at_589_nm_per_μm": 11, "efficiency_of_an_ideal_solar_cell_0.5_μm_thick_by_direct_absorption_percent": 23.5}, "ground_state": {"method": "r²SCAN+rVV10", "program": "dft", "energy_above_hull_meV_per_atom": 83, "magnetic_order": "antiferromagnetic"}, "notes_on_the_results": {"notes": ["Spin–orbit coupling takes much of r²SCAN+rVV10's gap, so this spectrum, which lacks it, may be far from the real one.", "Every transition is moved up by 0.40 eV, which makes the least direct gap 0.80 eV, as in HSE06. That is also its band gap, to within 0.02 eV.", "The transition across r²SCAN+rVV10's least direct gap, at the zone-boundary point k = (0, 1, 0), is weak: its Kane energy 2|p|²/m is 0.06 eV, as a mean over polarisations (0.17 along a, 0.00 along b and 0.00 along c). The first transition at that point whose mean Kane energy is 1 eV or more lies 2.02 eV higher.", "Some polarisation reaches 1 per μm at 0.80 eV, and at 1.40 eV all of them do, a spread of 0.60 eV. By axis, it is first reached at 0.80 eV along a, 1.22 eV along b and 1.40 eV along c.", "Up to 8 eV, the mean ε₂, smoothed by 0.1 eV, has peaks of 2.0 at 1.2 eV, 11 at 3.1 eV and 8.9 at 5.7 eV.", "Light of 589 nm lies above the direct gap, so the index there is the real part of a complex one, which we haven't tested and which can change fast with the wavelength. The mean index rises by 0.2668 from 656 to 486 nm, for an Abbe number of 10.1, which doesn't count, since the crystal absorbs at or near those wavelengths.", "Sunlight (AM1.5G) offers 55.6 mA/cm² above the band gap of 0.78 eV, of which a film 500 nm thick on a mirror, with no reflection at its front, absorbs 51.1. With only the radiative loss of a perfect absorber with that gap, a film's efficiency would be 23.5%."]}, "run_times": {"this_property": ["HSE06 single point with band energies, 2 runs (12 atoms, 24 k-points, bands at 4 k-points, spin-polarised): 60 to 71 s each on 16 vCPUs (AMD EPYC).", "PBEsol+U single point, 2 runs (12 atoms, 10 k-points, spin-polarised): 10 to 13 s each on 4 vCPUs (AMD EPYC).", "PBEsol+U search for the lowest filling of the orbitals (12 atoms, 10 k-points, spin-polarised, light settings): 17 s on 4 vCPUs (AMD EPYC).", "r²SCAN+rVV10 single point with independent-particle optics (12 atoms, 108 k-points, 174 bands, k·p interpolation between the k-points, spin-polarised): 91 s on 16 vCPUs (AMD EPYC).", "r²SCAN+rVV10 single point with independent-particle optics (12 atoms, 108 k-points, 1 k-point for the optics, 36 empty bands, spin-polarised): 79 s on 16 vCPUs (AMD EPYC).", "Together these used 83 vCPU-minutes."]}}